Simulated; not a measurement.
{"formula": "Fe6RhPt", "space_group": "P4/mmm", "property": "magnetic ground state among collinear orders", "method": {"name": "r²SCAN", "program": "dft", "known_error": "On metals of V to Ni other than oxides and halides in our tests, it told rightly whether a magnet has a net moment or is an antiferromagnet in 82 of 96, made strong magnets' net moments 14% too large on average, and gave moments to 13 of 22 that have no magnetic order. Its competing phases and elements may have used any of our builds. Put on one zero, their energies agreed within 0.13 meV per atom in nine of ten, but about one magnetic run in fifty ended in another state."}, "notes": ["The moments are spins alone, and a site's is that within a sphere whose radius is about 0.4 of its atom's shortest bond.", "A label such as Fe1 counts that element's sites, in the structure's order.", "The values with spin–orbit coupling rest on a further run, with no atom moved and the spins started along c. All the others leave it out.", "Moments that are too large can reverse the polarisation's sign, as they do in iron.", "r²SCAN puts the magnetic metals Cr, Fe and Co too low in energy beside many of their compounds, so one that has been made can seem unstable, most of all where that element is among its competing phases.", "In our tests r²SCAN made most magnetic metals' net moments too large, a few by over half. A weak moment can be several times too large, and even a large one may not be real.", "The magnetic orders were compared without spin–orbit coupling, which is strong on Rh, and can change which is lowest."], "caution": "Some of these results are doubtful; see the notes after them.", "structure": {"cell": {"a": 5.888, "c": 2.957}, "sites": [["Fe", "2e", 0, 0.5, 0.5], ["Fe", "4j", 0.247, 0.247, 0], ["Rh", "1b", 0, 0, 0.5], ["Pt", "1d", 0.5, 0.5, 0.5]], "relaxed_in": "r²SCAN", "starting_structure": "a calculated one from the Alexandria database"}, "values": {"magnetic_order": "ferromagnetic", "kind_of_order_is_decided_in_this_method": true, "net_moment_μB_per_formula_unit": 19.03, "magnetisation_T": 2.16, "site_moments_μB": {"Fe1": 2.85, "Fe2": 3.14, "Rh": 1.01, "Pt": 0.55}, "spin_polarisation_at_fermi_level_percent": -49, "with_spin_orbit": {"sizes_of_spin_moments_μB": {"Fe": {"from": 2.86, "to": 3.13}, "Rh": 1.01, "Pt": 0.56}, "net_spin_moment_μB_per_formula_unit": 19.08}, "without_it_on_the_same_k_points": {"sizes_of_spin_moments_μB": {"Fe": {"from": 2.86, "to": 3.14}, "Rh": 1.01, "Pt": 0.56}, "net_spin_moment_μB_per_formula_unit": 19.11}, "list_of_orders": [{"order": "parallel spins", "energy_meV_per_magnetic_atom": 0}, {"order": "spins opposed in 1/4 of the Fe1–Fe2 pairs at 2.55 Å, half of the Fe2–Fe2 pairs at 2.91 Å and none of the Fe1–Fe1 pairs at 2.96 Å", "energy_meV_per_magnetic_atom": 197}, {"order": "spins opposed in half of the Fe1–Fe2 pairs at 2.55 Å, none of the Fe2–Fe2 pairs at 2.91 Å and all of the Fe1–Fe1 pairs at 2.96 Å", "energy_meV_per_magnetic_atom": 264}, {"order": "spins opposed in all of the Fe1–Fe2 pairs at 2.55 Å, none of the Fe2–Fe2 pairs at 2.91 Å and none of the Fe1–Fe1 pairs at 2.96 Å", "energy_meV_per_magnetic_atom": 554}]}, "ground_state": {"method": "r²SCAN", "program": "dft", "energy_above_hull_meV_per_atom": 26}, "notes_on_the_results": {"notes": ["By their coarse meshes of k-points, the list's energies can be several meV off.", "The polarisation is averaged over about 0.1 eV, and is negative since it favours the minority spin.", "Another structure of this formula, one built by analogy with a form of Mn₆RhPt, in space group P4/mmm too but with its atoms arranged differently, lies 7 meV per atom below the crystal.", "This is the lowest state found from 17 collinear starts. The list's distances and energies, per Fe, are from rougher runs with fewer k-points, on the structure relaxed from parallel spins. With the two compared states relaxed and with the full k-points, the best other state lies 180 meV per Fe higher. The list leaves out further states, from +266 up."]}}